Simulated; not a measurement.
{"formula": "Cs4AgIBr2", "space_group": "P2/m", "property": "orbital make-up of the electronic states", "method": {"name": "r²SCAN+rVV10, with Löwdin's projections of the states", "program": "our DFT code", "known_error": "In our tests on 61 crystals, our DFT code and VASP agreed within 0.05 eV on a centre and 1 point on a share nine times in ten, but another choice of orbitals often changes a share by 10 to 60% of itself, and typically moves a centre by 0.1 eV, or by 0.3 for an early metal's d and 0.7 for a metal's p."}, "notes": ["Our DFT code projects the states on free atoms' orbitals, made orthogonal by Löwdin's method, and our own script averages over energy, so counts and shares are approximate.", "A shell's centre is the mean energy of the middle 80% of its filled states, over all its element's atoms, and its marks are the means around their 10% and 90% points. Its count includes its share of the bonds, so a formally empty shell has one too.", "Energies are from the valence-band top, and states are counted down to −12 eV, or −17 for Cs 5p, I 5p and Br 4p. A shell may have gaps between its marks, so its centre is a mean and needn't be a level. Weight in a distant band can pull a mark far out, and the centre too.", "The shares of the highest filled and the lowest empty state are means over any states that are degenerate with them. Those within 0.3 eV can differ, since a flatter band nearby can outweigh that state.", "The empty d shell of Cs isn't projected on, so the other atoms' shares take in part of that weight.", "These states are calculated without spin–orbit coupling, which would split Br 4p, Cs 5p and I 5p.", "The remaining notes are on the crystal's structure and ground state.", "r²SCAN+rVV10 puts Cu's and Ag's filled d levels too high, so such a compound's gap is typically 1 to 2 eV too narrow, and can close."], "caution": "Some of these results are doubtful; see the notes after them.", "structure": {"cell": {"a": 9.063, "b": 5.213, "c": 9.088, "beta": 109.25}, "sites": [["Cs", "2m", 0.2415, 0, 0.7343], ["Cs", "2n", 0.252, 0.5, 0.264], ["Ag", "1a", 0, 0, 0], ["I", "1e", 0.5, 0.5, 0], ["Br", "1f", 0, 0.5, 0.5], ["Br", "1g", 0.5, 0, 0.5]], "relaxed_in": "r²SCAN+rVV10", "starting_structure": "a calculated one from the Alexandria database"}, "values": {"filled_shells": {"Cs 5p": {"electrons_per_atom": 6.0, "centre_eV": -8.72, "lower_mark_eV": -8.8, "upper_mark_eV": -8.6}, "Ag 4d": {"electrons_per_atom": 10.0, "centre_eV": -2.79, "lower_mark_eV": -2.8, "upper_mark_eV": -2.7}, "I 5p": {"electrons_per_atom": 5.8, "centre_eV": -2.21, "lower_mark_eV": -2.5, "upper_mark_eV": -2.1}, "Br 4p": {"electrons_per_atom": 5.8, "centre_eV": -2.74, "lower_mark_eV": -2.9, "upper_mark_eV": -2.6}}, "shares_within_0.3_eV_of_the_valence_band_top_percent": {"Br 4p": 1, "I 5p": 1, "the rest": 98}, "shares_within_0.3_eV_of_the_conduction_band_bottom_percent": {"Br 4p": 2, "I 5p": 1, "the rest": 97}, "shares_of_the_highest_filled_state_percent": {"I 5p": 1, "Br 4p": 1, "the rest": 98}, "shares_of_the_lowest_empty_state_percent": {"I 5p": 3, "the rest": 97}}, "ground_state": {"method": "r²SCAN+rVV10", "program": "our DFT code", "energy_above_hull_meV_per_atom": 97, "magnetic_order": "none"}, "notes_on_the_results": {"notes": ["The highest energy at which Cs 5p holds most of the states is −8.58 eV, and the next band begins 5.55 eV above that.", "The rest of the states lies in shells that aren't named, such as most elements' outer s, or in no orbital, as between the atoms. At the valence-band top and conduction-band bottom it is so large that the named shells are a poor description. Most metals' empty p shells aren't projected on, so their neighbours' counts and shares take in part of that weight."]}, "run_times": {"this_property": ["Our DFT code, r²SCAN+rVV10 single point with density of states (8 atoms, 45 k-points, 539-point k-mesh for the density of states): 55 s on 16 vCPUs (Intel Xeon)."]}}